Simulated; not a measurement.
{"step": "CH3OH* + F* → CH3O* + HF*", "covered_by": "F*, 12 in the cell, or 10.8 a nm²", "face": "Mo(321)", "about": "Part of a network of reactions for the thermal atomic layer deposition of Mo on itself. The slab was cut from the crystal at rev-vdW-DF2's lattice (a = 3.149 Å), and is 8.2 Å thick, with its lowest 45% of atoms held. It has narrow (110) terraces, between close-packed steps. In rev-vdW-DF2's tests of this slab with Cl, CO and an adatom, a finer k-mesh than the energies' moved an energy of adsorption by up to 0.02 eV (0.9%), a wider cell (where the site was the same) by 0.010 eV (0.5%), and more held layers by 0.007 eV (0.4%), where the percentages are of those energies' mean size.", "method": "Plane-wave PAW DFT in our DFT code. rev-vdW-DF2 made the structures and vibrations, from starts that learned potentials proposed, and r²SCAN+rVV10, optB88-vdW and RPBE are single points on those structures. optB88-vdW is close kin to rev-vdW-DF2, so their agreement shows little. RPBE has no dispersion, so it binds large fragments too weakly, to the slab and to each other. A star marks what is adsorbed. Energies are electronic, with no zero-point energy unless they say so. PET-MAD ran with D3 dispersion. The slab is Mo66, with its lowest 30 atoms held, in a cell of 1.11 nm² by 25 Å, with a dipole correction. Its k-mesh is 2×2 shifted for structures and 3×3 for energies, which are extrapolated from a Gaussian smearing of 0.2 eV. Each energy had a search for lower electronic states. rev-vdW-DF2's also tested for a magnet, and the other methods have spin only where it found one. In a bond or a structure the slab's atoms are marked (s) and the layer's (l), and z is from the slab's highest atom under the layer alone. Atoms count as bonded within 1.22 times the sum of their covalent radii plus 0.1 Å, and hollows of different stacking aren't told apart. Wavenumbers are with the slab held still, so by the reduced mass the stretch of a bond to one of its atoms is too low, by up to about half where that atom is much the lighter. The layer is held still too, so the stretch of a heavy atom's bond to one of its light atoms can be several times too low. The layer's copies are spectators, and whatever the equation names is added to them. Every structure has that same count, which stay whole on the slab but are arranged anew, and its energy is taken against the layer alone, as its own search arranged it, which needn't be the lowest way. What is added can squeeze the spectators into the rest of a small cell, which can cost more than on a wide face at this coverage. Only a metal atom that is added, bare or in a complex, may bond to spectators, and not if one of its ligands is their like. Any other bond to one counts as another species, and so as another step. Whether such a layer would form, or last at a process's temperature, isn't tested here. Each reactant and product is at its lowest found, in a cell of its own with the whole layer.", "the_layer_alone_in_rev-vdW-DF2": {"copies_by_their_bonds": {"F to 2 Mo": 6, "F to 3 Mo": 6}}, "search": "The learned potential PET-MAD began 18 scans and 40 guesses with the bonds half made, tried tops in 80 further arrangements of the spectators, and refined the lowest. DFT tried 2 of its lowest paths, and a lower one may exist. Moves between sites, of the spectators too, are taken to be faster than the step.", "known_errors": ["Against 15 barriers of small molecules on Ru, Rh, Ir and NiAl, derived from measurements (three are those of functionals that match molecular beams, one of them RPBE), the mean absolute error was 0.41 eV (46% of the mean size) in rev-vdW-DF2, 0.50 (55%) in r²SCAN+rVV10, 0.35 (39%) in optB88-vdW and 0.16 (18%) in RPBE. On average rev-vdW-DF2 put the 7 from the gas 0.56 eV (77%) too low, the 5 splittings on the surface 0.29 eV (31%) too low and the 3 recombinations 0.28 eV (22%) too high. In rev-vdW-DF2, 29 differences between them of over 0.2 eV (0.87 on average) were 58% off, and 86% had the right sign. So rev-vdW-DF2 missed our pass mark (0.2 eV and 25%, with differences under 50% off and 85% right in sign). RPBE met it. Trends between faces are barely tested. No measured case had a halogen, a precursor or a large ligand, or was on Mo or a silicide.", "That check is of clean faces. Among spectators only two values were checked, water's binding among O on Ru and CO's barrier to burning among O on Rh (with 0.44 of a layer, against the measured 0.5), and the mean absolute error was 0.18 eV (20% of the mean size) in rev-vdW-DF2, 0.33 (37%) in r²SCAN+rVV10, 0.18 (21%) in optB88-vdW and 0.27 (30%) in RPBE. These are too few for a pass.", "A lower arrangement may exist. A fragment that is no step's reactant has seldom had such a start.", "Of 161 random states and tops on covered faces, a search twice as long from another seed found one lower by over 0.1 eV for 29 (18%), by 1.12 eV at most, and only a higher one for 25. It found one for 1 of the 2 that had none.", "In 14 random cases with no spin in the narrower cells, VASP's r²SCAN+rVV10 gave the saddles' heights over their two ends within 0.008 eV of this program's on average (1.0% of their mean size), and 0.04 eV at worst."], "outcome": "The top is a saddle that was converged on DFT's forces, with a negative curvature along its mode. DFT relaxations from its two sides gave the structures before and after it. Those could stop at 0.05 eV/Å, so either may be a shelf and no true minimum.", "top_above_the_reactants_eV": {"covered": {"rev-vdW-DF2": 0.3, "r²SCAN+rVV10": 0.27, "optB88-vdW": 0.32, "RPBE": 0.36, "range": "0.09 eV, 29% of their mean size (0.05 eV without RPBE)"}, "clean": {"rev-vdW-DF2": 0.75, "r²SCAN+rVV10": 0.82, "optB88-vdW": 0.75, "RPBE": 0.78}}, "top_above_the_products_eV": {"covered": {"rev-vdW-DF2": 0.45, "r²SCAN+rVV10": 0.39, "optB88-vdW": 0.45, "RPBE": 0.47, "range": "0.08 eV, 18% of their mean size (0.06 eV without RPBE)"}, "clean": {"rev-vdW-DF2": 0.34, "r²SCAN+rVV10": 0.33, "optB88-vdW": 0.33, "RPBE": 0.38}}, "reaction_energy_eV": {"covered": {"rev-vdW-DF2": -0.14, "r²SCAN+rVV10": -0.13, "optB88-vdW": -0.13, "RPBE": -0.11, "range": "0.03 eV, 24% of their mean size (0.01 eV without RPBE)", "signs": "agree"}, "clean": {"rev-vdW-DF2": 0.4, "r²SCAN+rVV10": 0.5, "optB88-vdW": 0.42, "RPBE": 0.39}}, "rise_of_the_top_from_the_clean_face_eV": {"rev-vdW-DF2": 1.17, "r²SCAN+rVV10": 1.14, "optB88-vdW": 1.14, "RPBE": 1.62, "range": "0.48 eV, 38% of their mean size (0.03 eV without RPBE)", "signs": "agree"}, "rates": {"about": "By transition-state theory, at kT/h over the highest in free energy of the top and the two sides, with no tunnelling, diffusion or count of equivalent paths. Where two fragments meet, a constant is per site, and is to be multiplied by both coverages. The adsorbate's atoms vibrate harmonically on a rigid slab, with imaginary modes and those under 50 cm⁻¹ raised to that, which understates the entropy of what is loosely bound. They leave out the layer's own vibrations and the entropy of its arrangements.", "°C": [200, 300, 400], "forward": {"rev-vdW-DF2_zero_point_change_to_the_top_eV": -0.1, "rev-vdW-DF2_prefactor_over_the_top_at_300_°C_per_s": "9.3e+12", "log10_rate_constant_per_s": {"rev-vdW-DF2": [10.8, 11.2, 11.5], "r²SCAN+rVV10": [11.1, 11.5, 11.7], "optB88-vdW": [10.6, 11.0, 11.4], "RPBE": [10.2, 10.7, 11.1], "range": [0.9, 0.8, 0.6], "range_without_RPBE": [0.5, 0.5, 0.3]}}, "backward": {"rev-vdW-DF2_zero_point_change_to_the_top_eV": -0.05, "rev-vdW-DF2_prefactor_over_the_top_at_300_°C_per_s": "1.1e+12", "log10_rate_constant_per_s": {"rev-vdW-DF2": [7.8, 8.5, 9.0], "r²SCAN+rVV10": [8.4, 9.0, 9.4], "optB88-vdW": [7.8, 8.5, 9.0], "RPBE": [7.6, 8.3, 8.9], "range": [0.8, 0.7, 0.5], "range_without_RPBE": [0.6, 0.5, 0.4]}}}, "in_rev-vdW-DF2": {"apart": {"CH3OH*": "O to 2 Mo", "F*": "F to 2 Mo", "CH3O*": "O to 3 Mo", "HF*": "no bond to the slab"}, "along_the_path": {"before": {"eV_against_the_top_on_the_structures_mesh": -0.07, "parting_O5–H6_Å": 1.0, "forming_H6–F7_Å": 1.67, "bonded": "O to 2 Mo; F to 2 Mo"}, "top": {"eV_against_the_top_on_the_structures_mesh": 0.0, "parting_O5–H6_Å": 1.14, "forming_H6–F7_Å": 1.24, "bonded": "O to 2 Mo; F to 2 Mo"}, "after": {"eV_against_the_top_on_the_structures_mesh": -0.21, "parting_O5–H6_Å": 1.68, "forming_H6–F7_Å": 0.96, "bonded": "O to 2 Mo"}}, "at_the_top": {"bonds_to_the_slab_Å": {"O5–Mo(s)": [2.15, 2.24], "F7–Mo(s)": [2.3, 2.56]}, "own_bonds_Å": {"C1–H2": 1.1, "C1–H3": 1.09, "C1–H4": 1.1, "C1–O5": 1.46, "O5–H6": 1.14, "H6–F7": 1.24}, "bader_charge_e": -0.58, "bader_charges_e": {"C1": 0.42, "H2": 0.06, "H3": 0.07, "H4": 0.06, "O5": -1.14, "H6": 0.65, "F7": -0.71}, "work_function_eV": {"the_layer_alone": 5.55, "with_it": 4.97}, "wavenumbers_cm-1": "244i 89 111 127 141 209 311 338 556 849 992 1137 1139 1193 1423 1433 1442 1726 2971 3061 3076", "to_the_nearest_spectators_Å": ["H3–F(l) 2.41", "F7–F(l) 2.54", "O5–F(l) 2.68"], "structure_Å": "C1 0.00 0.00 2.79; H2 0.36 -0.78 3.47; H3 0.84 0.58 2.39; H4 -0.72 0.66 3.28; O5 -0.68 -0.65 1.67; H6 -1.65 -1.19 1.89; F7 -2.77 -1.59 1.54; Mo(s) -1.86 0.20 -0.03; Mo(s) 0.17 -1.71 0.00; Mo(s) -2.77 -2.06 -0.71; F(l) 1.24 1.75 0.32; F(l) -4.85 -2.04 0.15; F(l) 1.42 -2.31 1.52"}}, "notes": ["HF* is bound differently on the clean face (F to 1 Mo), so the two faces' values are of unlike states."], "run_times": ["a search for a fragment's layers with the learned potential PET-MAD (92 atoms): 2,393 s on 16 vCPUs (AMD EPYC).", "anneals by molecular dynamics, and relaxations with a learned potential, and not DFT (78 atoms): 131 s on one shared H100.", "relaxations with a learned potential, and not DFT (78 atoms): 2 s on one shared H100.", "rev-vdW-DF2 relaxation of a slab in our DFT code, 4 runs (78 atoms): 88 to 220 s each on 16 vCPUs (AMD EPYC).", "rev-vdW-DF2 single point on a slab in our DFT code, with a search for lower electronic states, 3 runs (78 to 85 atoms): 23 to 1,084 s each on 16 vCPUs (AMD EPYC, Intel Xeon).", "a search for a fragment's poses with the learned potential PET-MAD (72 atoms): 202 s on 16 vCPUs (Intel Xeon).", "a search for a step's saddles with the learned potential PET-MAD, 2 runs (73 to 85 atoms): 1,637 to 2,141 s each on 16 vCPUs (AMD EPYC, Intel Xeon).", "a search for a fragment's poses among spectators with the learned potential PET-MAD (84 atoms): 453 s on 16 vCPUs (AMD EPYC).", "rev-vdW-DF2 search for a saddle and its ends in our DFT code, with the learned potential PET-MAD choosing the steps (85 atoms): 709 s on 16 vCPUs (AMD EPYC).", "r²SCAN+rVV10 single point on a slab in our DFT code, with a search for lower electronic states, 2 runs (78 to 85 atoms): 198 to 200 s each on 16 vCPUs (AMD EPYC).", "optB88-vdW single point on a slab in our DFT code, with a search for lower electronic states, 2 runs (78 to 85 atoms): 72 to 85 s each on 16 vCPUs (AMD EPYC).", "RPBE single point on a slab in our DFT code, with a search for lower electronic states, 2 runs (78 to 85 atoms): 56 to 157 s each on 16 vCPUs (AMD EPYC, Intel Xeon).", "rev-vdW-DF2 force constants of an adsorbate by finite differences in our DFT code, 2 runs (85 atoms): 468 to 664 s each on 16 vCPUs (AMD EPYC, Intel Xeon)."]}